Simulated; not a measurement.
{"formula": "MgAlBO4", "space_group": "Pnma", "property": "Seebeck coefficient against doping and temperature", "of": {"carriers": "electrons"}, "method": {"name": "Boltzmann equation at a constant relaxation time, on r²SCAN's bands with spin–orbit coupling", "program": "The DFT code and BoltzTraP2 26.3.1", "known_error": "In our only tests with gaps over 1 eV in r²SCAN, on three oxides and TiCoSb, whose gaps reach 2.2 eV, it fell short of all 14 measured coefficients, typically by a third. Our checks add no k-points between the lines that a note describes, so a value can occasionally be off by several times what they show, above all where many bands cross near an edge, as in a supercell."}, "notes": ["Each mass is that of one parabolic band with as many electrons and the same conductivity or Seebeck coefficient.", "The values without an axis are for grains of all orientations side by side.", "While one sign of carrier conducts, the coefficient depends on how the relaxation time changes with energy, and not on its length. The second set of values has scattering in proportion to the density of states, which in doped crystals missed measurements by more, nearly always falling short, and sometimes had the wrong sign.", "The highest power factor is sought among the dopings of 10¹⁷ to 10²¹ per cm³ that give the coefficient the carriers' own sign, and leave the Fermi level within 0.5 eV of the gap.", "Doping only moves the Fermi level in the static crystal's bands, which is crude at 10²¹ per cm³. Phonon drag and polarons are left out, and whether the crystal can be so doped or so heated isn't calculated.", "The remaining notes are on the crystal's structure and ground state.", "The gap in r²SCAN is typically 20 to 30% too narrow, by our tests."], "values": {"net_doping_per_cm3": [1e+18, 1e+19, 1e+20, 1e+21], "seebeck_coefficient_microvolt_per_K": {"300 K": [-396, -206, -64, null], "600 K": [-486, -291, -119, null], "900 K": [-540, -343, -160, null]}, "seebeck_coefficient_with_scattering_by_density_of_states_microvolt_per_K": {"300 K": [-351, -165, -41, null], "600 K": [-439, -245, -83, null], "900 K": [-490, -294, -118, null]}, "seebeck_coefficient_by_axis_microvolt_per_K": {"a": {"300 K": [null, null, -65, null], "600 K": [-486, -291, -119, null], "900 K": [-540, -343, -160, null]}, "b": {"300 K": [null, -206, -64, null], "600 K": [-486, -291, -119, null], "900 K": [-540, -343, -161, null]}, "c": {"300 K": [-396, -206, -64, null], "600 K": [-486, -290, -118, null], "900 K": [-539, -342, -160, null]}}, "conductivity_over_relaxation_time_1e18_per_ohm_m_s": {"300 K": [0.059, 0.59, 5.7, null], "600 K": [0.058, 0.58, 5.6, null], "900 K": [0.056, 0.56, 5.5, null]}, "conductivity_over_relaxation_time_by_axis_1e18_per_ohm_m_s": {"a": {"300 K": [null, null, 5.9, null], "600 K": [0.06, 0.6, 5.8, null], "900 K": [0.059, 0.58, 5.7, null]}, "b": {"300 K": [null, 0.62, 6.0, null], "600 K": [0.061, 0.61, 5.9, null], "900 K": [0.059, 0.59, 5.7, null]}, "c": {"300 K": [0.054, 0.54, 5.1, null], "600 K": [0.052, 0.52, 5.0, null], "900 K": [0.051, 0.51, 4.9, null]}}, "fermi_level_above_the_conduction_band_bottom_eV": {"300 K": [-0.05, 0.02, 0.16, null], "600 K": [-0.16, -0.04, 0.15, null], "900 K": [-0.29, -0.11, 0.12, null]}, "conductivity_mass_in_electron_masses": {"300 K": [0.47, 0.48, 0.5, null], "600 K": [0.49, 0.49, 0.51, null], "900 K": [0.5, 0.5, 0.52, null]}, "seebeck_mass_in_electron_masses": {"300 K": [0.47, 0.47, 0.47, null], "600 K": [0.47, 0.47, 0.48, null], "900 K": [0.48, 0.48, 0.48, null]}, "highest_power_factor_over_relaxation_time_1e10_W_per_m_K2_s": {"300 K": 2.8, "600 K": 7.9, "900 K": 14}, "doping_at_that_power_factor_per_cm3": {"300 K": 3e+19, "600 K": 8e+19, "900 K": 1e+20}, "seebeck_coefficient_at_that_power_factor_microvolt_per_K": {"300 K": -134, "600 K": -133, "900 K": -134}, "gap_of_these_bands_eV": 7.16}, "structure": {"cell": {"a": 9.867, "b": 5.673, "c": 4.325}, "sites": [["Mg", "4c", 0.2243, 0.25, 0.4858], ["Al", "4a", 0, 0, 0], ["B", "4c", 0.4128, 0.25, 0.9086], ["O", "4c", 0.056, 0.25, 0.756], ["O", "4c", 0.4193, 0.25, 0.2404], ["O", "8d", 0.1489, 0.5387, 0.2649]], "relaxed_in": "r²SCAN", "starting_structure": "a measured one from the Crystallography Open Database"}, "ground_state": {"method": "r²SCAN", "program": "dft", "energy_above_hull_meV_per_atom": 0, "magnetic_order": "none"}, "notes_on_the_results": {"notes": ["The bands have a gap of 7.16 eV, against a gap of 7.16 eV without spin–orbit coupling.", "Within 0.3 eV of their bottom, the conduction bands have minima at Γ (one valley).", "The sums count the calculated bands' states within 1.2 eV of the band edges, with BoltzTraP2's limit on the Fermi function's argument (fd._FD_XMAX) set to 60. For the second set, our script finds the mean squared velocity at each energy in bins of 0.005 meV, on up to eight randomly shifted k-meshes.", "BoltzTraP2 interpolated the bands from 384 k-points that symmetry leaves distinct, and misses further points near the edges by about 1 meV. The crystal's lattice planes lie up to 9.9 Å apart, so each k-point near a band edge was put on a line of 12 across the zone, at right angles to those planes. As a check, the sums were repeated with lines of half as many, and with a Fourier series that is smoother from one line to the next, each time with other random shifts. That changes the given tables of Seebeck coefficients and conductivities by 5% or less, with a coefficient's size taken as at least 86 μV/K and at most 500. Any that it changes by over 5%, or doesn't give, is null, as is an axis's coefficient wherever its conductivity is. So is any mass or power factor that rests on one, or itself changes by over 10%, or whose best doping isn't settled.", "A Seebeck coefficient is also null where the Fermi level would lie over 0.5 eV beyond the gap, which wasn't calculated."]}, "run_times": {"this_property": ["r²SCAN+SOC single point with band energies, 3 runs (28 atoms, 40 k-points): from 23 s (bands at 40 k-points) to 42 s (bands at 94 k-points) on 16 vCPUs (AMD EPYC), summing to 89 s.", "r²SCAN+SOC single point with band energies, 2 runs (28 atoms, 40 k-points): 44 s (bands at 128 k-points) and 88 s (bands at 129 k-points) on 16 vCPUs (Intel Xeon).", "BoltzTraP2, band interpolation and Boltzmann transport, 3 runs (28 atoms, 18 bands): from 29 s (255 irreducible k-points) to 32 s (384 irreducible k-points) on 4 vCPUs (AMD EPYC), summing to 92 s.", "BoltzTraP2, band interpolation and search for valleys (28 atoms, 18 bands, 133 irreducible k-points): 3 s on 4 vCPUs (Intel Xeon).", "Together these used 65 vCPU-minutes."]}}